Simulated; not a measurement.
{"formula": "Cs5NaAs2", "space_group": "P6_3/mmc", "property": "band gap", "method": {"name": "HSE06, without phonons or spin–orbit coupling, but for the values that name the coupling", "program": "dft", "known_error": "In our tests on 27 semiconductors to which it gave under 1 eV, HSE06 missed the measured gap by 0.2 eV on average."}, "values": {"band_gap_eV": 0.51, "gap_type": "indirect", "valence_top_at": "K", "conduction_bottom_at": "Γ", "least_direct_gap_eV": 0.83, "least_direct_gap_at": "Γ", "band_gap_with_spin_orbit_eV": 0.49}, "structure": {"cell": {"a": 6.326, "c": 21.077}, "sites": [["Cs", "2c", "1/3", "2/3", 0.25], ["Cs", "4e", 0, 0, 0.1253], ["Cs", "4f", "1/3", "2/3", 0.0525], ["Na", "2d", "1/3", "2/3", 0.75], ["As", "4f", "1/3", "2/3", 0.62]], "relaxed_in": "r²SCAN+rVV10", "starting_structure": "a calculated one from the Alexandria database"}, "ground_state": {"method": "r²SCAN+rVV10", "program": "dft", "energy_above_hull_meV_per_atom": 29, "band_gap_eV": 0.22, "magnetic_order": "none"}, "notes_on_the_results": {"notes": ["The gap with spin–orbit coupling is HSE06's, less the 0.02 eV that the coupling takes from the gap in r²SCAN on this structure."]}, "run_times": {"this_property": ["HSE06 single point with band energies, 2 runs (16 atoms, 32 k-points): 55 s (bands at 2 k-points) and 78 s (bands at 3 k-points) on 32 vCPUs (Intel Xeon).", "r²SCAN single point, 2 runs (16 atoms): 42 s (32 k-points) and 54 s (72 k-points) on 4 vCPUs (Intel Xeon).", "r²SCAN single point with band energies (16 atoms, 50 k-points, bands at 45 k-points): 14 s on 16 vCPUs (AMD EPYC).", "r²SCAN single point with band energies (16 atoms, 50 k-points, bands at 12 k-points): 77 s on 4 vCPUs (Intel Xeon).", "r²SCAN+SOC single point with band energies (16 atoms, 50 k-points, with a search for the band edges over many further k-points): 44 s on 16 vCPUs (Intel Xeon).", "Together these used 98 vCPU-minutes.", "Of these, the runs added for a study of the band edges with spin–orbit coupling (methods run: r²SCAN, r²SCAN+SOC) used 27 vCPU-minutes.", "A calculation may also rest on runs that weren't added for it."]}}